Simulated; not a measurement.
{"material": "amorphous Ga₂O₃", "defect": "F in place of O", "method": "These results are calculated by density functional theory, in the hybrid HSE06 unless a key names another functional. The film is modelled by 6 periodic cells, with no surface, which were chosen from 8 for a low energy and a wide gap. First the learned potential PET-MAD-S 1.6 quenched them from the melt at about 50 K/ps, with springs to keep hot anions from pairing. r²SCAN then aged each by keeping whichever of over 100 local disturbances lowered it, and r²SCAN+rVV10 relaxed it to zero stress. Plain r²SCAN then relaxed its atoms once more. Each site is a random O atom of a cell. The film only relaxes about the defect, and isn't melted or annealed with it, so an impurity that was there during growth may be bonded otherwise. Our plane-wave PAW DFT code relaxed each charge at fixed volume and spin, first in r²SCAN (500 eV) from distorted starts and from the neighbouring charges' structures, and then in HSE06 (450 eV) from the best of those, at the k-point (¼, ¼, ¼), with Γ too for the band edges. Spin–orbit coupling and zero-point motion are left out. Charged cells have Kumagai and Oba's correction, and vertical levels that of Gake et al., both in our own code, with the film's dielectric constants from perturbation theory in r²SCAN, at Γ in one to three of its cells.", "known_error": "In our tests, mostly on vacancies, H and main-group guests in oxides and nitrides, a site's thermodynamic level in HSE06 moved by 0.05 eV in VASP at the same structures (root mean square), by 0.2 in a cell four times as large, and by 0.2 with 60% more starts, which moved a mean of six sites by 0.1. Most hardly moved, and a few by 1 eV or more. Those starts moved HSE06's vertical levels by 0.4 eV, and formation energies in both HSE06 and r²SCAN by 0.2, apart from two sites in Si₃N₄. Where we compared them, HSE06's gaps of such cells lay from about 1.5 eV under measured ones (SiO₂ and AlN) to about 1 over (Nb₂O₅), so whether a level near an edge is in a real film's gap isn't settled.", "check_against_measurements": "In HSE06, eleven vertical levels in amorphous oxides were 0.9 eV from measured absorption, photoemission and detrapping energies (root mean square), which misses our bar of 0.6, though an absorption also has the attraction that these leave out. The error in a change was 1.2 eV, against 2.1 for predicting none. HSE06's thermodynamic levels in two silicate glasses failed against redox potentials in melts: under 80% of pairs were in order, and changes were worse than predicting none. A melt compensates each charge and these cells don't, and the errors follow the defect's charge, by about 1 eV for each unit.", "definitions": "A level is the Fermi level at which two relaxed charges are equal in energy, whatever barrier lies between them. A vertical level keeps the atoms of its first charge, and has no attraction between electron and hole. Each method's edges are its own highest filled and lowest empty levels of the same cell with nothing added. They can be tail states, and they and the film's own traps can lie on the miscoordinated atoms that a fast quench leaves. U is the level at which a charge gains an electron less that at which it loses one. It is given only at sites where every carrier is on or beside the defect, so its mean needn't be the difference of the mean levels. A carrier counts as spread if under about half of it lies in a sphere of 15 atoms' volume. So small a cell can't hold a shallow, hydrogen-like state. A state with no unpaired electron is spin-restricted. Each method has its own state of each charge, which is the lowest that it found, except that one with a spread carrier has to be 0.7 eV lower to count, and one with a carrier trapped elsewhere 0.5 eV. Charges that weren't tried can be lower, as the film itself can trap further carriers. A bond is any contact within 0.45 Å of the covalent radii's sum that no third atom bridges at over 80°. Formation energies have the Fermi level at the method's own valence edge, and exchange atoms with F₂ molecules and O₂ molecules. They leave out what the glass itself gained, where undoing the defect shows a gain. An atom's spin or share is that in its Voronoi cell.", "charges_tried": ["+1", "0", "−1"], "site": "2 of 6", "place_angstrom": [8.96, 0.56, 2.13], "bonds_of_the_O_that_was_there_in_r2scan": "Ga at 1.86, Ga at 1.89, Ga at 1.89 Å", "the_host_cells_atoms_by_number_of_bonds_in_r2scan": {"Ga": {"4": 19, "5": 19, "6": 4}, "O": {"2": 2, "3": 53, "4": 8}}, "structure_before_relaxing_made_from_the_r2scan_host": {"lattice_angstrom": [[10.772, 0.074, 0.26], [0.074, 10.744, 0.221], [0.26, 0.223, 10.659]], "positions_angstrom": {"Ga1": [8.66, 9.15, 8.93], "Ga2": [5.09, 0.14, 0.2], "Ga3": [2.61, 4.61, 4.23], "Ga4": [6.27, 3.37, 10.54], "Ga5": [1.39, 2.46, 10.1], "Ga6": [2.58, 6.67, 6.36], "Ga7": [7.23, 2.0, 4.93], "Ga8": [5.84, 1.56, 8.2], "Ga9": [10.03, 5.46, 1.34], "Ga10": [8.7, 2.37, 1.81], "Ga11": [0.92, 3.1, 2.36], "Ga12": [4.63, 1.23, 5.63], "Ga13": [4.9, 5.85, 9.79], "Ga14": [5.24, 5.26, 2.27], "Ga15": [0.95, 8.96, 5.02], "Ga16": [7.4, 4.46, 7.57], "Ga17": [3.65, 9.39, 5.98], "Ga18": [5.76, 6.94, 7.0], "Ga19": [5.61, 9.08, 8.8], "Ga20": [10.11, 10.98, 7.26], "Ga21": [9.74, 5.95, 9.29], "Ga22": [10.93, 10.79, 10.36], "Ga23": [0.41, 8.39, 1.91], "Ga24": [4.31, 2.28, 2.69], "Ga25": [1.49, 1.57, 4.85], "Ga26": [3.27, 7.55, 3.47], "Ga27": [2.95, 7.79, 0.25], "Ga28": [2.09, 5.26, 9.38], "Ga29": [6.81, 7.63, 3.38], "Ga30": [5.12, 10.07, 3.13], "Ga31": [4.14, 4.08, 7.22], "Ga32": [7.16, 9.95, 5.97], "Ga33": [2.99, 10.2, 9.19], "Ga34": [10.86, 6.23, 4.3], "Ga35": [8.72, 1.88, 9.46], "Ga36": [8.7, 7.21, 5.88], "Ga37": [10.79, 3.38, 7.6], "Ga38": [7.86, 4.56, 4.27], "Ga39": [0.92, 8.17, 8.23], "Ga40": [8.25, 9.91, 1.34], "Ga41": [9.87, 0.3, 3.76], "Ga42": [7.17, 7.0, 0.48], "O43": [4.91, 7.31, 8.68], "O44": [9.12, 5.75, 4.71], "O45": [6.49, 4.9, 9.56], "O46": [9.9, 7.72, 8.8], "O47": [0.0, 9.32, 3.41], "O48": [5.4, 2.18, 4.23], "O49": [10.19, 9.26, 0.9], "O50": [7.25, 8.33, 9.73], "O51": [1.88, 8.6, 6.65], "O52": [7.67, 6.41, 7.15], "O53": [7.63, 8.35, 4.84], "O54": [10.49, 6.78, 2.52], "O55": [9.76, 1.83, 7.86], "O56": [1.87, 6.68, 4.57], "O57": [4.22, 7.48, 5.95], "O58": [7.63, 2.39, 0.34], "O59": [6.4, 0.94, 6.41], "O60": [3.78, 5.7, 3.22], "O61": [2.92, 0.62, 5.48], "O62": [0.81, 2.96, 5.79], "O63": [2.79, 2.83, 3.59], "O64": [4.08, 10.0, 7.77], "O65": [4.41, 2.29, 7.21], "O66": [3.24, 6.23, 10.67], "O67": [2.99, 4.82, 6.01], "O68": [8.68, 9.83, 7.24], "O69": [0.93, 4.59, 3.46], "O70": [6.25, 10.74, 9.34], "O71": [5.49, 6.38, 0.83], "O72": [2.75, 9.14, 4.31], "O73": [7.65, 3.6, 5.84], "O74": [6.44, 10.37, 1.71], "O75": [6.34, 8.75, 7.12], "O76": [7.81, 8.09, 1.88], "O77": [0.24, 10.02, 8.37], "O78": [5.3, 10.18, 4.97], "O79": [8.8, 10.69, 10.13], "O80": [8.27, 0.46, 4.75], "O81": [1.9, 0.68, 9.81], "O82": [10.39, 1.86, 10.51], "O83": [0.31, 10.75, 5.48], "O84": [5.05, 8.21, 3.03], "O85": [5.1, 2.04, 10.06], "O86": [1.62, 6.39, 7.92], "O87": [5.66, 5.04, 6.9], "O88": [9.98, 3.72, 1.88], "O89": [4.32, 9.54, 10.5], "O90": [10.46, 7.62, 5.7], "O91": [0.43, 1.56, 3.26], "O92": [6.69, 5.75, 3.37], "O93": [9.4, 4.57, 8.15], "O94": [3.77, 4.57, 8.93], "O95": [4.09, 0.6, 1.95], "O96": [7.28, 2.7, 8.48], "O97": [0.46, 5.71, 10.17], "O98": [2.0, 8.68, 9.66], "O99": [8.76, 5.98, 10.94], "O100": [7.85, 2.97, 3.35], "O101": [5.19, 3.55, 1.62], "O102": [2.24, 8.05, 1.91], "O103": [1.3, 3.58, 8.66], "O104": [1.89, 3.05, 0.83], "F105": [8.96, 0.56, 2.13]}}, "gap_in_hse06_ev": 3.72, "gap_in_r2scan_ev": 2.51, "levels": [{"charges": "+1/0", "above_valence_edge_in_hse06_ev": null, "below_conduction_edge_in_hse06_ev": null, "notes_on_hse06": ["Here there is no value, as a carrier is spread over the cell at charge 0."]}, {"charges": "0/−1", "above_valence_edge_in_hse06_ev": null, "below_conduction_edge_in_hse06_ev": null, "notes_on_hse06": ["Here there is no value, as a carrier is spread over the cell at charge 0."]}, {"charges": "+1/−1", "above_valence_edge_in_hse06_ev": 4.4, "below_conduction_edge_in_hse06_ev": -0.68, "above_valence_edge_in_r2scan_ev": 3.45, "notes_on_hse06": ["Here it lies above the conduction edge, so charge −1 is at best metastable."]}], "vertical_levels": [{"from_charge": "−1", "to_charge": "0", "above_valence_edge_in_hse06_ev": 1.42, "below_conduction_edge_in_hse06_ev": 2.3}], "states_in_hse06": [{"charge": "+1", "unpaired_electrons": 0, "lowest_of_the_charges_tried_at_fermi_levels": "throughout the gap", "formation_energy_in_hse06_ev": -3.78, "formation_energy_in_r2scan_ev": -2.81, "correction_included_in_hse06_ev": 0.05, "bonds_of_the_added_F": "Ga at 1.88, Ga at 1.94 Å", "unpaired_electrons_tried_in_either_method": [0], "starts": {"HSE06": 1, "r²SCAN": 6}, "largest_force_ev_per_angstrom": 0.008, "relaxed_positions_of_atoms_that_moved_over_0.15_angstrom": {"Ga1": [8.18, 8.43, 8.29], "Ga10": [8.76, 2.53, 1.72], "Ga16": [7.45, 4.32, 7.62], "Ga19": [5.25, 9.21, 8.85], "Ga20": [10.09, 10.9, 7.39], "Ga22": [10.72, 10.84, 10.42], "Ga31": [4.31, 4.15, 7.19], "Ga33": [2.42, 10.25, 8.86], "Ga36": [8.71, 7.27, 5.73], "Ga40": [7.95, 9.45, 0.73], "Ga42": [7.2, 6.75, 0.48], "O43": [5.09, 7.34, 8.77], "O46": [9.9, 7.61, 8.68], "O49": [10.0, 9.25, 0.9], "O50": [7.54, 8.42, 10.01], "O52": [7.81, 6.8, 7.27], "O53": [7.45, 8.31, 4.86], "O57": [4.27, 7.58, 6.08], "O62": [0.95, 3.01, 5.88], "O64": [3.88, 10.04, 7.79], "O67": [3.2, 4.9, 5.96], "O68": [8.76, 9.69, 7.08], "O74": [6.45, 10.26, 1.6], "O75": [6.4, 8.89, 7.33], "O76": [7.75, 7.86, 1.88], "O77": [0.48, 10.1, 8.38], "O79": [8.83, 10.83, 10.02], "O81": [1.77, 0.64, 9.93], "O82": [10.32, 1.98, 10.65], "O87": [5.87, 5.15, 6.93], "O99": [8.83, 5.82, 10.89], "F105": [9.05, 0.74, 2.18]}}, {"charge": "0", "unpaired_electrons": 1, "carriers": "some spread over the cell", "bonds_of_the_added_F": "Ga at 1.88, Ga at 1.94 Å", "atoms_with_most_spin": [{"atom": "Ga30", "spin": 0.03, "from_the_added_atom_angstrom": 4.2, "bonds": "O at 1.85, O at 1.86, O at 1.88, O at 1.96 Å"}], "unpaired_electrons_tried_in_either_method": [1], "starts": {"HSE06": 3, "r²SCAN": 10}, "largest_force_ev_per_angstrom": 0.01, "relaxed_positions_of_atoms_that_moved_over_0.15_angstrom": {"Ga1": [8.18, 8.43, 8.3], "Ga10": [8.76, 2.54, 1.73], "Ga19": [5.26, 9.21, 8.86], "Ga20": [10.09, 10.91, 7.39], "Ga22": [10.73, 10.85, 10.42], "Ga23": [0.27, 8.45, 1.91], "Ga31": [4.31, 4.16, 7.19], "Ga33": [2.43, 10.26, 8.87], "Ga36": [8.71, 7.27, 5.73], "Ga40": [7.95, 9.46, 0.73], "Ga42": [7.2, 6.76, 0.49], "O43": [5.08, 7.35, 8.76], "O49": [10.0, 9.25, 0.89], "O50": [7.53, 8.43, 10.01], "O52": [7.81, 6.79, 7.28], "O53": [7.46, 8.32, 4.86], "O57": [4.27, 7.58, 6.07], "O62": [0.95, 3.02, 5.87], "O64": [3.88, 10.04, 7.79], "O67": [3.19, 4.9, 5.97], "O68": [8.76, 9.7, 7.08], "O74": [6.46, 10.28, 1.6], "O75": [6.4, 8.89, 7.33], "O76": [7.75, 7.87, 1.89], "O77": [0.49, 10.11, 8.38], "O79": [8.84, 10.84, 10.01], "O81": [1.78, 0.64, 9.95], "O82": [10.33, 1.98, 10.65], "O87": [5.86, 5.15, 6.92], "O99": [8.83, 5.82, 10.9], "F105": [9.05, 0.74, 2.17]}}, {"charge": "−1", "unpaired_electrons": 0, "carriers": "on or beside the defect", "formation_energy_in_hse06_ev": 5.03, "formation_energy_in_r2scan_ev": 4.09, "correction_included_in_hse06_ev": 0.19, "bonds_of_the_added_F": "Ga at 1.81, Ga at 2.07 Å", "shortest_new_or_shortened_unbridged_contacts_between_the_films_cations": ["Ga22–Ga41 at 2.57 Å"], "other_minima": [{"uncorrected_energy_over_this_in_hse06_ev": -0.21, "unpaired_electrons": 0, "carriers": "some spread over the cell"}, {"uncorrected_energy_over_this_in_hse06_ev": 0.47, "unpaired_electrons": 2, "carriers": "some away from the defect"}], "unpaired_electrons_tried_in_either_method": [0, 2], "starts": {"HSE06": 3, "r²SCAN": 24}, "largest_force_ev_per_angstrom": 0.037, "relaxed_positions_of_atoms_that_moved_over_0.15_angstrom": {"Ga1": [8.17, 8.43, 8.24], "Ga3": [2.68, 4.79, 4.15], "Ga5": [1.5, 2.44, 9.86], "Ga7": [7.05, 1.91, 4.88], "Ga10": [8.74, 2.51, 1.92], "Ga11": [1.26, 3.24, 2.2], "Ga12": [4.49, 1.23, 5.73], "Ga15": [0.76, 9.1, 4.93], "Ga16": [7.4, 4.33, 7.66], "Ga17": [3.47, 9.4, 5.97], "Ga19": [5.21, 9.19, 8.88], "Ga20": [10.08, 10.89, 7.42], "Ga22": [10.74, 10.73, 10.64], "Ga23": [0.21, 8.24, 1.82], "Ga24": [4.47, 2.31, 2.7], "Ga25": [1.21, 1.5, 4.88], "Ga26": [3.24, 7.74, 3.38], "Ga29": [6.66, 7.53, 3.36], "Ga30": [5.7, 10.26, 3.3], "Ga32": [6.93, 9.95, 5.94], "Ga33": [2.41, 10.38, 8.81], "Ga36": [8.68, 7.22, 5.72], "Ga40": [7.96, 9.34, 0.69], "Ga41": [11.24, 0.25, 2.14], "Ga42": [7.18, 6.69, 0.43], "O43": [5.05, 7.32, 8.76], "O44": [9.12, 5.63, 4.84], "O46": [9.92, 7.64, 8.59], "O47": [0.09, 9.45, 3.18], "O48": [5.25, 2.31, 4.4], "O49": [9.87, 8.86, 0.74], "O50": [7.54, 8.36, 9.96], "O51": [1.7, 8.59, 6.63], "O52": [7.79, 6.78, 7.28], "O53": [7.31, 8.17, 4.94], "O54": [10.35, 6.66, 2.53], "O58": [7.8, 2.51, 0.39], "O60": [3.83, 5.94, 3.19], "O61": [2.73, 0.77, 5.59], "O62": [0.62, 3.04, 5.6], "O63": [2.99, 3.22, 3.16], "O64": [3.85, 9.96, 7.77], "O68": [8.71, 9.72, 7.03], "O72": [2.57, 9.18, 4.33], "O73": [7.57, 3.49, 5.9], "O74": [6.6, 10.26, 1.54], "O75": [6.37, 8.85, 7.36], "O76": [7.68, 7.76, 1.88], "O77": [0.5, 10.24, 8.5], "O78": [5.02, 10.21, 5.22], "O79": [8.88, 10.82, 10.08], "O80": [7.17, 0.17, 4.09], "O81": [2.57, 1.03, 9.62], "O82": [10.53, 1.92, 10.37], "O84": [5.06, 8.43, 3.14], "O85": [5.24, 2.02, 10.17], "O87": [5.81, 5.14, 6.92], "O89": [4.44, 9.38, 10.65], "O90": [10.37, 7.7, 5.38], "O91": [0.93, 1.57, 3.01], "O92": [6.61, 5.65, 3.49], "O95": [4.42, 0.6, 2.11], "O99": [8.81, 5.76, 10.83], "O101": [5.4, 3.54, 1.65], "O102": [2.1, 7.98, 1.86], "O103": [1.23, 3.65, 8.49], "O104": [1.81, 3.42, 0.45], "F105": [9.25, 0.8, 2.23]}}]}